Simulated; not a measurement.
{"material": "HfO2 with La on 6.25% of the cation sites, Ce on 3.12% of the cation sites and compensating vacancies on 1.56% of the O sites, stress-free", "series": ["Fluorite oxides with 2 La on cation sites, 1 Ce on cation sites and 1 anion vacancy, in a cell of 32 formula units, stress-free: the host changes", "HfO2 with 2 X on cation sites, 1 Ce on cation sites and 1 anion vacancy, in a cell of 32 formula units, stress-free: the element X changes", "HfO2 with 2 La on cation sites, 1 X on cation sites and 1 anion vacancy, in a cell of 32 formula units, stress-free: the element X changes", "HfO2 with 2n La on cation sites, n Ce on cation sites and n anion vacancies, in a cell of 32 formula units, stress-free: the number n changes"], "method": "Plane-wave PAW DFT in our DFT code, with static nuclei, in a neutral periodic cell of 32 formula units, Hf29La2CeO63. Structures were searched with the learned potential PET-MAD, which also proposed the steps, and relaxed on r²SCAN+rVV10's forces at the k-point (¼, ¼, ¼). Values in r²SCAN, PBEsol and LDA are each relaxed again in that functional, on its own lattice, and HSE06's are single points on the r²SCAN+rVV10 structures. Energies, gaps and charges are taken on four k-points that include Γ, after a search for lower electronic states, which also tries spin in the main method, and in the others if the gap is narrow. A gap is between the last filled and the first empty level there, a defect's included. The smooth cutoff is centred at 570 eV, or 510 eV in HSE06. The cell's edges are free and its angles held. The polar phase's long axis is a, its polar and spacer layers alternate along b, and its polar axis is c. Space groups are those of the pure oxides. The starting state was tested for a plateau by relaxing its atoms further, towards 0.001 eV/Å, and then its cell if they moved, and any fall of over 0.5 meV per formula unit was kept. The reversed states and any minimum on a route weren't tested so. The cations are in one fixed quasi-random arrangement. Coordinations are Hoppe's effective ones, with their weighted bond lengths. The dopants' and vacancies' sites aren't searched again in the reversed state, so it can differ in energy. Uniform reversal is a climbing elastic band on which the rows of anions along c are held in step, as is the ions' net shift along a and b. The atoms are otherwise free. A barrier is its top over the starting state. That top wasn't tested for a second unstable direction, so a lower way may lie beside it. The polarisation is half the charge that a reversal moves along c, by Berry phases. Those phases, and the images' and the reversed state's energies, are at (¼, ¼, ¼). The steepest slope is the field along c at which the band's own path would run downhill throughout. Nothing is relaxed in a field, so it only estimates the intrinsic coercive field. Real films switch by nuclei and moving walls, at lower fields. The free path holds no atoms, and its barrier depends on the cell's size. It was searched with PET-MAD, on which its way between the saddles rests. The other methods have only the saddle that is highest in the main one.", "known_errors": ["The checks against measurements give mean differences, for r²SCAN+rVV10 unless another method is named. Our marks were set beforehand. A value's is in brackets, and changes between compositions or stresses have to be within 50% of their size, with 80% going the right way.", "The polarisation by the tetragonal route, against spontaneous ones inferred from Y-doped HfO2 films: 12% off on 3 values (mark 20%). This met our marks.", "That polarisation, against √3 times the remanent one of (111) HfO2 films with Ce, Y or Zr: 2.1 times as large on 5 values (mark 20%); the changes are 46% off; 2 of 2 go the right way. This missed our marks. A remanent value counts only the part of a film that is polar and switches.", "The steepest slope of a uniform reversal's energy against its polarisation, on the route where it's least, against the coercive fields along c of (111) HfO2 films with Ce, Y or Zr: 7.7 times as large on 5 values (mark 50%). This missed our marks. Films switch by nuclei and moving walls.", "Barriers have no measured values. Other dopants weren't checked, nor the effects of vacancies or strain.", "VASP's r²SCAN+rVV10 differs by 4% on 22 barriers (of 74 meV per formula unit on average).", "In undoped crystals, on 24 barriers (of 106 meV per formula unit on average), the differences from the RPA are 5% for r²SCAN+rVV10, 7% for r²SCAN, 5% for PBEsol, 9% for LDA and 12% for HSE06.", "The free path is searched twice, the second time harder, and the lower sound one is kept. ", "Our DFT code warns that the Berry phases' mesh is coarse, but 2×2×4 k-points changed 15 polarisations by 0.3% at most.", "Another quasi-random arrangement of the dopants changed 48 uniform barriers by 11% on average, and 37 meV per formula unit at most."], "doubts": ["Some of these results are doubtful; see the notes after them."], "starting_state": {"r²SCAN+rVV10": {"a_b_c_A": [5.268, 5.057, 5.112], "volume_per_cation_site_A3": 34.04, "by_element": {"La": {"coordination": 6.6, "bond_A": 2.393, "bader_charge_e": 2.13}, "Hf": {"coordination": 6.6, "bond_A": 2.131, "bader_charge_e": 2.73}, "Ce": {"coordination": 6.8, "bond_A": 2.273, "bader_charge_e": 2.42}, "O": {"coordination": 3.3, "bond_A": 2.139, "bader_charge_e": -1.36}}, "mean_anion_shifts_from_fluorite_A": {"tetragonal_along_a": 0.337, "polar_along_c": 0.265, "antipolar_along_c": 0.27}}, "gap_eV": {"r²SCAN+rVV10": 2.35, "HSE06": 3.98}}, "uniform_reversal": {"by the tetragonal structure": {"motion": "The threefold oxygens go back through their fluorite sites, and the same layers end polar.", "barrier_meV_per_formula_unit": {"r²SCAN+rVV10": 65.3, "r²SCAN": 64.2, "PBEsol": 59.1, "LDA": 57.9, "HSE06": 60.0}, "polarisation_uC_per_cm2": {"r²SCAN+rVV10": 46.4, "r²SCAN": 44.5, "PBEsol": 46.3, "LDA": 48.2}, "steepest_slope_as_a_field_there_and_back_MV_per_cm": {"r²SCAN+rVV10": [22.8, 10.6], "r²SCAN": [22.6, 10.2], "PBEsol": [21.0, 8.7], "LDA": [21.0, 8.9]}, "reversed_state's_energy_meV_per_formula_unit": {"r²SCAN+rVV10": 36.2, "r²SCAN": 34.2, "PBEsol": 31.3, "LDA": 34.0}, "r²SCAN+rVV10": {"tetragonal_minimum": "a distorted one, in which only 28% of the Hf and Zr that could have eight bonds keep them", "anions'_mean_travel_against_the_cations_A": 0.516, "effective_charge_of_an_anion_over_that_travel_e": -1.94, "images": {"charge_switched_uC_per_cm2": [0.0, 6.3, 13.6, 33.4, 43.0, 49.7, 57.1, 64.8, 72.4, 80.5, 87.3, 92.7], "energy_meV_per_formula_unit": [0.0, 16.9, 50.4, 65.1, 56.1, 39.8, 29.1, 38.5, 55.9, 63.9, 57.4, 46.9, 36.2], "largest_force_left_eV_per_A": 0.05}}, "top": {"r²SCAN+rVV10": {"a_b_c_A": [5.217, 5.109, 5.122], "volume_per_cation_site_A3": 34.13, "by_element": {"La": {"coordination": 6.9, "bond_A": 2.413, "bader_charge_e": 2.15}, "Hf": {"coordination": 6.3, "bond_A": 2.123, "bader_charge_e": 2.73}, "Ce": {"coordination": 7.5, "bond_A": 2.296, "bader_charge_e": 2.43}, "O": {"coordination": 3.2, "bond_A": 2.136, "bader_charge_e": -1.36}}, "mean_anion_shifts_from_fluorite_A": {"tetragonal_along_a": 0.27, "polar_along_c": 0.126, "antipolar_along_c": 0.093}}, "gap_eV": {"r²SCAN+rVV10": 2.56, "HSE06": 4.17}}}, "with the layers changing roles": {"motion": "The spacer layers turn polar as the polar ones turn into spacers. Halfway is the Pbcn structure, or the tetragonal one where the antipolar shift vanishes.", "barrier_meV_per_formula_unit": {"r²SCAN+rVV10": 82.1, "r²SCAN": 57.6, "PBEsol": 78.5, "HSE06": 46.0}, "HSE06_along_the_band": {"about": "The r²SCAN+rVV10 top is image 8, where the start is 0. HSE06 was run on each inner image whose r²SCAN+rVV10 energy over the start is positive and exceeds 80% of HSE06's at that top, and its highest counts as its top. Its own path wasn't relaxed.", "energy_by_image_meV_per_formula_unit": {"2": 23.7, "3": 34.4, "4": 28.2, "5": 21.4, "6": 20.3, "7": 30.1, "8": 43.5, "9": 46.0, "10": 36.4}}, "another_way": "In r²SCAN+rVV10 this band keeps an antipolar shift halfway, as the Pbcn structure does. A second band to the same state, begun by the tetragonal structure, has a barrier of 64.7 meV per formula unit. So this route's other values aren't for the lowest way to that state.", "polarisation_uC_per_cm2": {"r²SCAN+rVV10": 45.4, "r²SCAN": 43.7, "PBEsol": 45.6, "LDA": 47.7}, "steepest_slope_as_a_field_there_and_back_MV_per_cm": {"r²SCAN+rVV10": [14.8, 12.3], "r²SCAN": [11.7, 9.6], "PBEsol": [14.0, 11.6]}, "reversed_state's_energy_meV_per_formula_unit": {"r²SCAN+rVV10": 19.3, "r²SCAN": 17.2, "PBEsol": 17.6, "LDA": 20.4}, "no_field": "In LDA the band takes another way, or is too irregular for one.", "antipolar_shift_near_halfway_A": {"r²SCAN+rVV10": 0.32, "r²SCAN": 0.36, "PBEsol": 0.31, "LDA": 0.03}, "r²SCAN+rVV10": {"anions'_mean_travel_against_the_cations_A": 0.506, "effective_charge_of_an_anion_over_that_travel_e": -1.94, "images": {"charge_switched_uC_per_cm2": [0.0, 9.2, 18.9, 28.7, 38.6, 42.4, 45.5, 48.3, 54.1, 62.5, 71.7, 81.8, 90.9], "energy_meV_per_formula_unit": [0.0, 13.7, 43.4, 66.7, 74.7, 74.4, 74.7, 78.3, 82.1, 76.5, 57.1, 31.1, 19.3], "largest_force_left_eV_per_A": 0.06}}, "top": {"r²SCAN+rVV10": {"a_b_c_A": [5.499, 5.053, 5.169], "volume_per_cation_site_A3": 35.91, "by_element": {"La": {"coordination": 6.3, "bond_A": 2.386, "bader_charge_e": 2.15}, "Hf": {"coordination": 5.7, "bond_A": 2.085, "bader_charge_e": 2.73}, "Ce": {"coordination": 6.6, "bond_A": 2.277, "bader_charge_e": 2.44}, "O": {"coordination": 2.8, "bond_A": 2.097, "bader_charge_e": -1.36}}, "mean_anion_shifts_from_fluorite_A": {"tetragonal_along_a": 0.445, "polar_along_c": -0.04, "antipolar_along_c": 0.288}}, "gap_eV": {"r²SCAN+rVV10": 2.42, "HSE06": 4.04}}}, "across the cation planes": {"motion": "The threefold oxygens go on through a plane of cations, by the Pbcm structure. That moves charge the opposite way to the other two routes.", "barrier_meV_per_formula_unit": {"r²SCAN+rVV10": 147.2, "r²SCAN": 158.4, "PBEsol": 147.3, "LDA": 145.0, "HSE06": 174.8}, "polarisation_uC_per_cm2": {"r²SCAN+rVV10": 68.8, "r²SCAN": 69.9, "PBEsol": 69.0, "LDA": 69.0}, "steepest_slope_as_a_field_there_and_back_MV_per_cm": {"r²SCAN+rVV10": [16.7, 16.8], "r²SCAN": [17.6, 17.6], "PBEsol": [17.4, 17.5], "LDA": [18.0, 17.7]}, "reversed_state's_energy_meV_per_formula_unit": {"r²SCAN+rVV10": -1.2, "r²SCAN": -1.3, "PBEsol": -1.1, "LDA": -0.7}, "r²SCAN+rVV10": {"anions'_mean_travel_against_the_cations_A": 0.728, "effective_charge_of_an_anion_over_that_travel_e": -2.04, "images": {"charge_switched_uC_per_cm2": [0.0, 7.7, 18.4, 32.4, 49.8, 69.4, 88.7, 105.8, 119.3, 129.7, 137.7], "energy_meV_per_formula_unit": [0.0, 9.2, 41.3, 89.2, 130.8, 146.9, 129.2, 87.1, 42.3, 8.3, -1.2], "largest_force_left_eV_per_A": 0.04}}, "top": {"r²SCAN+rVV10": {"a_b_c_A": [5.293, 5.006, 5.037], "volume_per_cation_site_A3": 33.36, "by_element": {"La": {"coordination": 6.6, "bond_A": 2.415, "bader_charge_e": 2.13}, "Hf": {"coordination": 6.2, "bond_A": 2.117, "bader_charge_e": 2.71}, "Ce": {"coordination": 6.3, "bond_A": 2.274, "bader_charge_e": 2.39}, "O": {"coordination": 3.1, "bond_A": 2.117, "bader_charge_e": -1.35}}, "mean_anion_shifts_from_fluorite_A": {"tetragonal_along_a": 0.352, "polar_along_c": 0.624, "antipolar_along_c": 0.622}}, "gap_eV": {"r²SCAN+rVV10": 2.07, "HSE06": 3.59}}}}, "easiest_uniform_route": {"r²SCAN+rVV10": "with the layers changing roles or by the tetragonal structure (within 2 meV)", "r²SCAN": "with the layers changing roles", "note": "r²SCAN+rVV10 counts the second band with the layers changing roles. The other methods have only the first bands."}, "lowest_free_path_found": {"search": "PET-MAD relaxed 14 paths, towards 3 reversed states. The one that was kept, by its r²SCAN+rVV10 top, began as the route with the layers changing roles, taken as a moving front. It has 2 high summits in PET-MAD, of which r²SCAN+rVV10 refined 1. No path began from the second, lower band with the layers changing roles, which might have led to a lower one.", "barrier_meV_per_formula_unit": {"r²SCAN+rVV10": 37.7, "HSE06": 32.4}, "r²SCAN+rVV10": {"barrier_eV_per_cell": 1.21, "barrier_over_the_lowest_uniform_one": 0.58, "rows_of_oxygen_at_the_top": {"under a fifth of the way": 8, "on their way": 6, "over four fifths of the way": 2}}, "top": {"r²SCAN+rVV10": {"a_b_c_A": [5.206, 5.098, 5.124], "volume_per_cation_site_A3": 34.0, "by_element": {"La": {"coordination": 7.6, "bond_A": 2.439, "bader_charge_e": 2.15}, "Hf": {"coordination": 6.5, "bond_A": 2.132, "bader_charge_e": 2.73}, "Ce": {"coordination": 7.8, "bond_A": 2.3, "bader_charge_e": 2.42}, "O": {"coordination": 3.3, "bond_A": 2.145, "bader_charge_e": -1.36}}, "mean_anion_shifts_from_fluorite_A": {"tetragonal_along_a": 0.248, "polar_along_c": 0.108, "antipolar_along_c": 0.093}}, "gap_eV": {"r²SCAN+rVV10": 2.4, "HSE06": 3.95}}}, "changes": {"from": "HfO2, stress-free", "the barrier to uniform reversal by the tetragonal structure, in meV per formula unit": {"r²SCAN+rVV10": -20.3, "r²SCAN": -20.4, "PBEsol": -20.7, "LDA": -21.0, "HSE06": -20.2, "methods_agree_on_the_sign": "yes"}, "the barrier to uniform reversal with the layers changing roles, in meV per formula unit": {"r²SCAN+rVV10": -10.7, "r²SCAN": -7.9, "PBEsol": -11.8, "HSE06": -6.0, "methods_agree_on_the_sign": "yes among these, but there is no value in LDA"}, "the barrier to uniform reversal across the cation planes, in meV per formula unit": {"r²SCAN+rVV10": -20.5, "r²SCAN": -23.6, "LDA": -21.2, "HSE06": -25.3, "methods_agree_on_the_sign": "yes"}, "the barrier on the lowest free path found, in meV per formula unit": {"methods_agree_on_the_sign": "yes among these, but there is no value in r²SCAN, PBEsol and LDA", "note": "The two paths lead to different reversed states, by different routes, which the methods can rank differently."}, "the polarisation that reverses by the tetragonal structure, in μC/cm²": {"r²SCAN+rVV10": -7.5, "r²SCAN": -7.7, "PBEsol": -8.1, "LDA": -8.7, "methods_agree_on_the_sign": "yes"}, "the polarisation that reverses across the cation planes, in μC/cm²": {"r²SCAN+rVV10": 0.6, "r²SCAN": 0.6, "PBEsol": 1.3, "LDA": 1.6, "methods_agree_on_the_sign": "yes"}}, "r²SCAN+rVV10_structure_at_the_top_by_the_tetragonal_structure": {"cell_A": [[10.433, 0.0, 0.0], [0.0, 10.218, 0.0], [0.0, 0.0, 10.245]], "fractional_positions": {"La": "0.9869 0.9915 0.0012; 0.5000 0.4995 0.5135", "Hf": "0.0108 0.0057 0.5148; 0.9940 0.2411 0.2556; 0.9918 0.2524 0.7566; 0.0084 0.5145 0.0061; 0.9979 0.4976 0.5056; 0.9893 0.7593 0.2716; 0.0116 0.7419 0.7357; 0.2443 0.9999 0.2584; 0.2487 0.0102 0.7609; 0.2497 0.2495 0.0077; 0.2558 0.2415 0.5091; 0.2383 0.5073 0.7515; 0.2680 0.7464 0.0037; 0.2664 0.7687 0.5180; 0.5066 0.0084 0.0149; 0.5073 0.0050 0.5138; 0.4966 0.2529 0.2512; 0.4965 0.2529 0.7555; 0.5022 0.4980 0.0080; 0.4879 0.7451 0.2593; 0.4990 0.7448 0.7624; 0.7320 0.0110 0.2581; 0.7380 0.0169 0.7603; 0.7494 0.2600 0.0133; 0.7589 0.2456 0.5004; 0.7563 0.4955 0.2592; 0.7605 0.5004 0.7608; 0.7434 0.7398 0.0307; 0.7453 0.7461 0.5130", "Ce": "0.2392 0.4980 0.2582", "O": "0.1478 0.1374 0.1485; 0.1009 0.1318 0.3937; 0.1428 0.1342 0.6437; 0.1061 0.1489 0.8862; 0.0893 0.3811 0.1485; 0.1447 0.3798 0.4227; 0.0883 0.3983 0.6672; 0.1683 0.4004 0.9139; 0.1430 0.6336 0.1010; 0.0811 0.6113 0.3568; 0.1396 0.6327 0.6036; 0.1059 0.6238 0.8559; 0.0934 0.8846 0.1655; 0.1568 0.8807 0.3987; 0.1173 0.8847 0.6407; 0.1615 0.8748 0.8890; 0.3973 0.1106 0.1531; 0.3455 0.0983 0.4082; 0.3949 0.1237 0.6482; 0.3490 0.1067 0.9057; 0.3575 0.3646 0.1329; 0.3869 0.3477 0.3838; 0.3429 0.3667 0.6478; 0.4148 0.3569 0.8979; 0.3983 0.6225 0.1306; 0.3456 0.6366 0.3830; 0.3785 0.6375 0.6488; 0.3586 0.6116 0.8870; 0.3406 0.8629 0.1500; 0.4181 0.8655 0.4042; 0.3616 0.8829 0.6514; 0.4279 0.8616 0.9065; 0.6393 0.1331 0.1250; 0.5967 0.1310 0.3755; 0.6433 0.1343 0.6227; 0.5973 0.1326 0.8783; 0.6021 0.3795 0.1433; 0.6559 0.3756 0.3869; 0.6137 0.3812 0.6705; 0.6656 0.4081 0.9112; 0.6420 0.6255 0.1570; 0.6066 0.6655 0.3995; 0.6491 0.6384 0.6595; 0.6016 0.6524 0.9108; 0.5897 0.8861 0.1611; 0.6740 0.9097 0.4243; 0.6073 0.8873 0.6663; 0.7057 0.9119 0.9325; 0.8784 0.1323 0.1386; 0.8551 0.1119 0.3831; 0.8943 0.1269 0.6274; 0.8454 0.1501 0.8730; 0.8513 0.3766 0.1350; 0.9016 0.3628 0.3855; 0.8494 0.3753 0.6302; 0.9089 0.3946 0.8784; 0.8938 0.6239 0.1468; 0.8410 0.6084 0.4018; 0.8925 0.6246 0.6397; 0.8658 0.6560 0.8982; 0.8392 0.8655 0.1688; 0.9150 0.8471 0.4401; 0.8783 0.8870 0.7250"}}, "notes_on_the_results": {"doubts": ["In LDA the band with the layers changing roles settled on another way than in r²SCAN+rVV10, so its top (56.1 meV per formula unit) isn't counted as this route's barrier.", "r²SCAN+rVV10 found no saddle near the free path's top, which was only relaxed across PET-MAD's path, and wasn't relaxed in other functionals.", "The free path's top lies at 1.58 eV a cell in PET-MAD and 1.20 in r²SCAN+rVV10, where an atom has moved 1.31 Å from the path. So the search is a poor guide here, and it wasn't tested that this saddle still joins the two states."]}, "run_times": ["tighter r²SCAN+rVV10 relaxations of the phases in our DFT code, 13 runs (95 atoms): 74 to 228 s each on 8 vCPUs (AMD EPYC, Intel Xeon).", "one route's r²SCAN+rVV10 relaxations and elastic bands in our DFT code, with starts and steps from PET-MAD, 5 runs (95 atoms): 651 to 2,086 s each on 8 vCPUs (AMD EPYC, Intel Xeon).", "a search for paths with PET-MAD, and its r²SCAN+rVV10 saddles in our DFT code, 2 runs (95 atoms): 1,824 to 2,758 s each on 16 vCPUs (AMD EPYC, Intel Xeon).", "r²SCAN+rVV10 single points in our DFT code, with a search for lower electronic states and Bader charges (95 atoms): 2,585 s on 8 vCPUs (AMD EPYC).", "the phases, bands and saddle relaxed again in r²SCAN, in our DFT code, with steps from PET-MAD (95 atoms): 3,246 s on 8 vCPUs (Intel Xeon).", "tighter r²SCAN relaxations of the phases in our DFT code (95 atoms): 1,486 s on 8 vCPUs (Intel Xeon).", "r²SCAN single points in our DFT code, with a search for lower electronic states (95 atoms): 1,525 s on 8 vCPUs (Intel Xeon).", "the phases, bands and saddle relaxed again in PBEsol, in our DFT code, with steps from PET-MAD (95 atoms): 4,883 s on 8 vCPUs (Intel Xeon).", "tighter PBEsol relaxations of the phases in our DFT code (95 atoms): 167 s on 8 vCPUs (AMD EPYC).", "PBEsol single points in our DFT code, with a search for lower electronic states (95 atoms): 363 s on 8 vCPUs (AMD EPYC).", "the phases, bands and saddle relaxed again in LDA, in our DFT code, with steps from PET-MAD (95 atoms): 5,414 s on 8 vCPUs (Intel Xeon).", "tighter LDA relaxations of the phases in our DFT code (95 atoms): 430 s on 8 vCPUs (Intel Xeon).", "LDA single points in our DFT code, with a search for lower electronic states (95 atoms): 970 s on 8 vCPUs (Intel Xeon).", "HSE06 single points in our DFT code, with a search for lower electronic states (95 atoms): 4,477 s on 16 vCPUs (Intel Xeon).", "r²SCAN+rVV10 single points in our DFT code, with a search for lower electronic states and Berry phases (95 atoms): 3,516 s on 8 vCPUs (Intel Xeon).", "r²SCAN single points in our DFT code, with a search for lower electronic states and Berry phases (95 atoms): 9,496 s on 8 vCPUs (Intel Xeon).", "PBEsol single points in our DFT code, with a search for lower electronic states and Berry phases (95 atoms): 3,618 s on 8 vCPUs (Intel Xeon).", "LDA single points in our DFT code, with a search for lower electronic states and Berry phases (95 atoms): 2,227 s on 8 vCPUs (Intel Xeon).", "r²SCAN+rVV10 single points in our DFT code, with a search for lower electronic states, 3 runs (95 atoms): 299 to 516 s each on 8 vCPUs (Intel Xeon).", "HSE06 single points in our DFT code, with a search for lower electronic states (95 atoms): 127 s on one H100."]}